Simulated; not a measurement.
{"formula": "ZrP2O7", "space_group": "Pnnm", "property": "point defect", "of": {"defect": "O vacancy", "site": ["O", "8h", 0.198, 0.933, 0.2691]}, "method": {"name": "HSE06 supercell at one k-point, with the atoms held where r²SCAN left them after a search in PBEsol, and corrected for its size", "program": "VASP 6.6.1, with our DFT code for the band gap and the permittivities, and pydefect 0.10.1 for the correction", "known_error": "Seven anion vacancies' levels were 0.5 eV from measured ones on average."}, "notes": ["VASP then ran HSE06 on six of the defect's structures and on the perfect cell, with the atoms held. Those are the states that were stable in r²SCAN or might become so, and the hybrid hasn't tested any other charge. The valence-band top is the perfect cell's highest level, moved by r²SCAN's step from its k-point to the true top, and the gap of 6.1 eV is HSE06's by our DFT code.", "Only the nearest neighbours are listed, so longer bonds may be left out.", "The remaining notes are on the crystal's structure and ground state.", "A real form can lie above another if it is made at high pressure or temperature. DFT can also misrank two forms, as r²SCAN puts rutile above anatase, and hcp Co above bcc.", "The gap in r²SCAN is typically 20 to 30% too narrow, by our tests."], "caution": "Some of these results are doubtful; see the notes after them.", "structure": {"cell": {"a": 6.797, "b": 8.482, "c": 5.442}, "sites": [["Zr", "2a", 0, 0, 0], ["P", "4g", 0.1889, 0.3932, 0], ["O", "2c", 0, 0.5, 0], ["O", "4g", 0.1189, 0.2242, 0], ["O", "8h", 0.198, 0.933, 0.2691]], "relaxed_in": "r²SCAN", "starting_structure": "a measured one from the Crystallography Open Database"}, "values": {"host_band_gap_eV": 6.07, "stable_charges": [2, 1, 0, -1], "further_charges_may_be_stable": true, "transition_levels": [{"charges": "+2/+1", "above_valence_band_eV": 1.8, "below_conduction_band_eV": 4.27}, {"charges": "+1/0", "above_valence_band_eV": 2.34, "below_conduction_band_eV": 3.73}, {"charges": "0/-1", "above_valence_band_eV": 5.78, "below_conduction_band_eV": 0.29}]}, "ground_state": {"method": "r²SCAN", "program": "our DFT code", "energy_above_hull_meV_per_atom": 19, "magnetic_order": "none"}, "notes_on_the_results": {"notes": ["The perfect crystal gains by a distortion that a defect or a carrier set off in another calculation, so it is probably unstable at 0 K, and these numbers are for the undistorted form.", "Charges from +2 to −4 were calculated, in a supercell of 80 atoms whose images lie 10.9 Å apart. There, at one mean-value k-point, away from Γ, VASP relaxed 16 defect structures with PBEsol, and then, with r²SCAN, the best at each charge that the defect held. A relaxation stops, often at its first step in the second functional, once it is predicted to gain under 4 meV more in the first or 8 meV in the second, and that gain is counted. One that runs out of steps may have up to 50 meV left. The size correction (after Kumagai and Oba) uses a static permittivity of 7.8 to 8.3 by axis. Of three sites it is on the one that is lowest at a charge of +2, by 0.04 and 0.61 eV in PBEsol. Its other charges were started only there, and on another site its levels may differ.", "As the Fermi level rises through the gap, the defect's charge goes from +2 to +1, then 0, then −1. (+2/+1) lies 1.80 eV above the valence-band top and 4.27 eV below the conduction-band bottom. (+1/0) lies 2.34 eV above the valence-band top and 3.73 eV below the conduction-band bottom. (0/−1) lies 5.78 eV above the valence-band top and 0.29 eV below the conduction-band bottom.", "Counting from the valence-band top, the study from r²SCAN's energies, in the same gap, has (+2/+1) at 1.79 eV; (+1/0) at 2.40 eV; (0/−1) at 5.72 eV; (−1/−2) at 5.87 eV.", "At a charge of +2, its nearest P (at first 1.51 Å away) moves about 0.55 Å outwards. At a charge of +1, with one unpaired electron and 48% of the atoms' spin on one P, one P atom nearby moves 1.0 Å away from the site, and then has 3 O at 1.51 to 1.60 Å. At a charge of 0, its nearest P (at first 1.51 Å away) moves about 0.3 Å inwards. At a charge of −1, with one unpaired electron and 90% of the atoms' spin on one Zr, its nearest P (at first 1.51 Å away) moves about 0.35 Å inwards.", "At a charge of −1, HSE06 leaves a force of 0.7 eV/Å, net of any in the perfect cell, on an atom, so that state might gain up to some tenths of an eV by relaxing.", "The study in r²SCAN has these doubts, which the hybrid hasn't tested. At a charge of +2, the P that has lost its O may regain a fourth bond by sharing an anion from nearby. Two thirds of such vacancies relaxed to that form in our runs, but no starting structure had it, and this one may have missed it. Of eight that missed it and were repeated in a larger supercell, two reached it there, in zircon-type YVO₄ and ScVO₄, and their energies fell by 1.7 and 1.0 eV. So here the energy at +2 may be too high, and a level too low or missing.", "In the study in r²SCAN, the last electron at a charge of −1 is bound hardly more deeply, if at all, than one that traps itself in the perfect crystal, which gains 0.84 eV with its self-interaction avoided. So it may belong or pass to the host, and that charge may not be stable. HSE06 often makes so wide a gap too narrow, by a few tenths of an eV or, in the widest, by over 2 eV, so levels may lie further from one edge or both than is given, and one just inside the true gap may be missed.", "The remaining notes are on the crystal's structure and ground state.", "Its volume ends 6% larger than in the measured structure from which it began, which is beyond the usual error.", "The crystal lies 19 meV per atom above another structure of this formula, one built by analogy with a form of HfP₂O₇, in space group P2_1/c."]}, "run_times": {"this_property": ["Our DFT code, r²SCAN single point (20 atoms, 36 k-points): 9 s on 4 vCPUs (Intel Xeon).", "Our DFT code, HSE06 single point with band energies (20 atoms, 24 k-points, bands at 3 k-points): 65 s on 16 vCPUs (Intel Xeon).", "Our DFT code, r²SCAN single point with band energies (20 atoms, 90 k-points, bands at 4 k-points): 20 s on 4 vCPUs (Intel Xeon).", "Our DFT code, r²SCAN DFPT Γ-point phonons, permittivity and Born charges with their ground state (20 atoms, 36 k-points, further k-points of its own for the field's response): 35 s on 16 vCPUs (AMD EPYC).", "pydefect, finite-size charge corrections, 25 runs: 2 to 3 s each on 4 vCPUs, summing to 56 s.", "Its runs, timed or not, include those on the perfect crystal, and the semilocal search for the defect's structures."]}}